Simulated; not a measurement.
{"formula": "CdSb2", "space_group": "P-3m1", "property": "band gap", "method": {"name": "HSE06, without phonons or spin–orbit coupling, but for the values that name the coupling", "program": "dft", "known_error": "In our tests HSE06 closed several narrow gaps, of up to 0.3 eV, and an optical one of 0.75 eV. A zero can also be false where the real crystal has a lower symmetry."}, "values": {"band_gap_eV": 0.0, "band_gap_with_spin_orbit_eV": 0.0}, "structure": {"cell": {"a": 4.177, "c": 5.486}, "sites": [["Cd", "1a", 0, 0, 0], ["Sb", "2d", "1/3", "2/3", 0.3392]], "relaxed_in": "r²SCAN+rVV10", "starting_structure": "a calculated one from the Alexandria database"}, "ground_state": {"method": "r²SCAN+rVV10", "program": "dft", "energy_above_hull_meV_per_atom": 108, "band_gap_eV": 0.0, "band_gap_with_spin_orbit_eV": 0.0, "magnetic_order": "none"}, "notes_on_the_results": {"notes": ["When HSE06 is made self-consistent with spin–orbit coupling, there is still no gap.", "The remaining notes are on the crystal's structure and ground state.", "Another structure of this formula, one built by analogy with a form of CdAs₂, in space group I4_122, lies 88 meV per atom below the crystal."]}, "run_times": {"this_property": ["HSE06 single point with band energies (3 atoms, 240 k-points, bands at 6 k-points): 13 s on 16 vCPUs (AMD EPYC).", "r²SCAN+SOC single point with band energies (3 atoms, 384 k-points, with a search for the band edges over many further k-points): 10 s on 4 vCPUs (Intel Xeon).", "HSE06+SOC single point with band energies (3 atoms, 240 k-points, bands at 1 k-point): 38 s on 16 vCPUs (AMD EPYC).", "r²SCAN single point, 2 runs (3 atoms): 4 s (144 k-points) and 13 s (2,916 k-points) on 4 vCPUs (Intel Xeon).", "r²SCAN single point with band energies (3 atoms, 700 k-points, bands at 304 k-points): 8 s on 4 vCPUs (Intel Xeon).", "Together these used 16 vCPU-minutes."]}}